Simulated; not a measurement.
{"property": "XPS core-level shifts at a defect", "host": "silicon", "formula": "Si", "space_group": "Fd-3m", "defect": "S on a site of Si next to an interstitial F", "symbol": "S_Si–F_i(+1)", "charge": 1, "series": ["Core-level shifts of S in silicon", "Core-level shifts of F in silicon", "Core-level shifts of the host's atoms around a guest on a site of Si next to an interstitial F in silicon"], "method": "Every value is calculated by DFT, and not measured, in the plane-wave PAW program VASP 6.6.1. The cell has 216 sites, on a lattice from r²SCAN in our DFT code, with one mean-value k-point, a cutoff of 410 eV and the PAW files F, S_GW and Si_GW. The start is the lowest state of this charge in an earlier search of many sites, shapes and spins, in r²SCAN and HSE06. Its relaxation is in the meta-GGA r²SCAN, as a closed shell. That state's bonds, charges and core levels are used to choose at most three atoms, within 5.5 Å of the defect. On that structure, r²SCAN, the screened hybrid HSE06 and the GGA PBEsol give each one's binding energy as the difference of two total energies (ΔSCF), without and with a whole core hole. Its electron leaves the cell, the valence electrons relax, and the atoms and the other core electrons are held. The hole has no spin, and there is no spin–orbit coupling. Such an energy holds a constant of the PAW file, so only its shift is given, from a reference in the same supercell. Our own code aligns each cell with the perfect one by its far atoms' core levels, and takes out the potential of a charged defect's images, as Kumagai and Oba's point charges (Phys. Rev. B 89, 195205) in the crystal's calculated static permittivity. The warm-ups start from neutral atoms' density, which in a charged cell draws a harmless warning from VASP's mixer (BRMIX).", "definitions": "A positive shift is to a higher binding energy. It's that between two peaks of one sample, with one Fermi level, in the limit of few defects. A defect that moves the Fermi level also moves all the peaks together, which isn't counted. A charged defect's own potential is counted, with no screening by free carriers or by a nearby defect of the other sign. The initial-state part is from the Kohn–Sham core level in the ground state, and the screening part is the rest, which is negative where the electrons screen the hole better than at the reference. The final state is the one that an SCF with a closed shell reached, and there are no satellites, widths or intensities. Few atoms lie beside a dilute defect, so a shift doesn't show that its peak could be seen. A small v is a vacancy.", "lab_check": "This method missed its lab check, whose mark was a mean miss of 25%. On 36 shifts of a host's atom with one or two known bonds changed, r²SCAN's mean miss was 0.63 eV, or 56% of the measured shifts' mean size (59% in HSE06 and 52% in PBEsol). Of the 34 that were measured at 0.3 eV or more, it gave 33 the right sign and 1 almost no shift, but it gave the smaller shift of Si–H in silicon the wrong sign. All are lines of O, C, Si, Ge or As, so no metal's line was checked, and none was measured at a lone defect in a bulk crystal. They are of the same bond at a surface, at an interface or in a film, where its strain, screening and charge differ. Our shift was too large in 13 of the 14 where our defect was charged (mostly O–H), and too small in 15 of the 22 where it was neutral. On 6 shifts between two forms of a guest, mostly in heavily doped or implanted samples, r²SCAN's mean miss was 2.55 eV (89%), with every sign right. Most of that miss is from two shifts in SiO₂ between forms of opposite charge, which it made about 2.5 times too large.", "known_error": "In our tests in r²SCAN, a cell about twice as large moved 35 shifts at 16 charged defects by a mean 0.02 eV (1.5% of their mean size) and at most 0.08, and 12 shifts at 6 neutral ones by a mean 0.04 eV (6%) and at most 0.15, at a deep defect in silicon. A cutoff of 600 eV with harder PAW files for the light elements moved 20 shifts by a mean 0.01 eV (0.7%). Like atoms' core levels in the perfect cells differ by up to 0.04 eV, and mostly by under 0.01, so a shift of under 0.1 eV means little. Searching 61 defects again, with three times the random moves, found a lower state at 7 of their 183 stable charges (4%).", "notes": ["With one k-point, atoms that should be alike beside a deep defect in silicon can differ in their places and shifts, and the most shifted of them is the one given. ", "In our tests on a few gas molecules, the frozen core of this PAW file for S made S 2p shifts about 6% larger than all-electron ΔSCF's in PySCF.", "In our tests on a few gas molecules, the frozen core of this PAW file for Si made Si 2p shifts about 10% larger than all-electron ΔSCF's in PySCF with bonds to F or Cl, and about 20% with bonds to O."], "lines": [{"line": "S 2p", "atom": "S1", "which": "the defect's own S", "neighbours_in_r²SCAN": "3 Si at 2.29 to 2.30 Å and 1 F at 2.46 Å", "against": "the line of S_Si(0) in the same crystal", "note": "With the hole in the reference the far atoms feel only part of the charge that they do of a hole in the perfect crystal (62% in r²SCAN, 72% in HSE06 and 60% in PBEsol). So some charge may have fallen towards that hole, or another final state may lie close by, and this shift is less sure.", "shift_eV": {"r²SCAN": 0.14, "HSE06": 0.19, "PBEsol": 0.14}, "agreement_between_methods": "The three methods agree on the sign. They span 0.05 eV, or 32% of their mean size.", "parts_in_r²SCAN_eV": {"initial_state": -0.15, "screening": 0.29}, "alignment_and_images_included_in_r²SCAN_eV": 0.21, "reference_sites_in_r²SCAN": [{"neighbours": "4 Si at 2.39 to 2.49 Å"}]}, {"line": "F 1s", "atom": "F2", "which": "the defect's own F", "neighbours_in_r²SCAN": "1 Si at 1.62 Å", "against": "the line of F_i(+1) in the same crystal", "shift_eV": {"r²SCAN": -2.09, "HSE06": -2.12, "PBEsol": -1.99}, "agreement_between_methods": "The three methods agree on the sign. They span 0.13 eV, or 6% of their mean size.", "parts_in_r²SCAN_eV": {"initial_state": -2.23, "screening": 0.14}, "alignment_and_images_included_in_r²SCAN_eV": -0.01, "reference_sites_in_r²SCAN": [{"neighbours": "2 Si at 1.75 Å"}]}, {"line": "Si 2p", "atom": "Si6", "which": "the Si whose bonds the defect changes most, or one of several such, which is on or near a site of its own, 2.3 Å from the nearest part of the defect", "neighbours_in_r²SCAN": "1 S at 2.30 Å and 3 Si at 2.34 to 2.37 Å", "against": "the line of Si in the perfect crystal", "shift_eV": {"r²SCAN": 1.04, "HSE06": 1.12, "PBEsol": 0.94}, "agreement_between_methods": "The three methods agree on the sign. They span 0.18 eV, or 17% of their mean size.", "parts_in_r²SCAN_eV": {"initial_state": 1.09, "screening": -0.05}, "alignment_and_images_included_in_r²SCAN_eV": 0.22, "reference_sites_in_r²SCAN": [{"neighbours": "4 Si at 2.36 Å"}]}], "structure_in_r²SCAN": {"shape": "One S lies between the sites, with 3 Si at 2.29 to 2.30 Å and 1 F at 2.46 Å. One F lies between the sites, with 1 Si at 1.62 Å. A 4-fold site of Si is empty, 1.26 Å from the S and 1.20 Å from the F. Those two atoms are 2.46 Å apart.", "largest_force_eV_per_Å": 0.01, "triplet_above_the_closed_shell_at_this_structure_and_k_point_eV": 1.0, "nearest_and_most_shifted_atoms": {"columns": "atom, x, y and z (Å from the defect's middle), and initial-state shift (eV; F 1s, S 2p and Si 2p) from its own site in the perfect crystal, or for one of the defect's own atoms from its reference", "rows": ["S1 -0.720 0.688 0.737 -0.15", "F2 0.712 -0.658 -0.742 -2.23", "Si3 1.641 -1.647 -1.634 +0.82", "Si4 -1.466 -1.347 1.479 +1.08", "Si5 1.319 1.440 1.475 +1.09", "Si6 -1.461 1.439 -1.303 +1.09", "Si7 -2.817 -0.002 2.830 +0.23", "Si8 -0.023 2.793 2.829 +0.23", "Si9 -2.816 2.792 0.036 +0.23", "Si10 2.853 -0.072 -2.839 +0.08", "Si11 0.050 -2.857 -2.822 +0.09", "Si12 2.828 -2.849 -0.035 +0.10", "Si13 -1.375 1.351 4.129 +0.24", "Si14 -4.116 1.351 1.389 +0.24", "Si15 -1.375 4.092 1.388 +0.24", "Si16 0.041 2.655 -2.676 +0.43", "Si17 -2.678 -0.061 -2.676 +0.43", "Si18 2.690 -0.060 2.694 +0.43", "Si19 -2.681 -2.713 -0.026 +0.43", "Si20 0.038 -2.713 2.696 +0.43"]}, "references": {"F_i(+1)": "One F lies between the sites, with 2 Si at 1.75 Å. Of the host's other atoms, these have drawn apart: Si–Si from 2.36 to 3.50 Å.", "S_Si(0)": "One S lies on a 4-fold site of Si, with 4 Si at 2.39 to 2.49 Å."}, "primitive_cell_Å": ["0.0000 2.7221 -2.7221", "-2.7221 -2.7221 0.0000", "0.0000 2.7221 2.7221"], "supercell_matrix": [[-3, -6, -3], [-3, 0, 3], [-3, 0, -3]], "nearest_image_Å": 16.3}, "run_times": ["r²SCAN relaxation in VASP, with core levels and a triplet's single point, 3 runs (216 to 217 atoms): 1,373 to 1,629 s each on 16 vCPUs (AMD EPYC).", "r²SCAN relaxation of the perfect cell in VASP, with core levels and Bader charges (216 atoms): 645 s on 16 vCPUs (AMD EPYC).", "r²SCAN single point in VASP, and its Bader charges in critic2 (216 atoms): 600 s on 16 vCPUs (AMD EPYC).", "r²SCAN single points without a core hole and with each, in VASP, from a semilocal warm-up, 4 runs (216 to 217 atoms): 562 to 2,073 s each on 16 vCPUs (AMD EPYC, Intel Xeon).", "HSE06 single point without a core hole, in VASP, from a semilocal warm-up, 4 runs (216 to 217 atoms): 1,350 to 1,925 s each on 16 vCPUs (AMD EPYC, Intel Xeon).", "HSE06 single point with a core hole, in VASP, from a semilocal warm-up, 6 runs (216 to 217 atoms): 1,110 to 1,919 s each on 16 vCPUs (AMD EPYC, Intel Xeon).", "PBEsol single points without a core hole and with each, in VASP, from a semilocal warm-up, 4 runs (216 to 217 atoms): 415 to 1,346 s each on 16 vCPUs (AMD EPYC).", "PBEsol single point without a core hole, in VASP, from a semilocal warm-up (216 atoms): 205 s on 16 vCPUs (AMD EPYC)."]}